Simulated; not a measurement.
{"formula": "BaCu2Si2O7", "space_group": "Pnma", "property": "core-level shift in X-ray photoemission", "of": {"line": "Ba 3d", "reference": "barium, in space group 229"}, "method": {"name": "r²SCAN without spin–orbit coupling, with a core electron taken out of one atom in a supercell of 96 atoms, and the valence electrons relaxed (ΔSCF). Our own script subtracts the reference crystal's result", "program": "VASP 6.6.1, with our DFT code and pydefect 0.10.1 for a charged supercell's images", "known_error": "Our only tests on magnets were ten lines of Fe, Co, Ni, NiO, Co₃Sn₂S₂, CuBi₂O₄ and VN (to which r²SCAN gives moments), of which divalent Cu's lay 1.5 eV below the measured one, and the others from 0.7 below to 0.4 above, while in ionic oxides without moments most lines were about 1 eV too high."}, "notes": ["The spins were started in the crystal's antiferromagnetic order. The reference, barium, is calculated with no moments allowed, so any shift includes what the moments themselves do.", "The hole leaves the supercell charged. The screening part includes a correction of +0.49 eV for its periodic images, with the electrons' permittivity of 3.4 to 4.1 that our DFT code gives in PBEsol+U.", "Counted from the valence band's top, as the known error's measurements of such crystals are too, a shift tells as much of that top as of the atom's charge. Counted from the Fermi level, as most spectra are, the line would lie higher by up to that top's real distance from the conduction band. The top is r²SCAN's, whose error differs between kinds of state, so a small shift between two crystals with unlike tops may be the functional's.", "A positive shift is a higher binding energy than the reference's. The initial-state part is from the level's depth in the ground state, and the screening part is positive where the hole is screened less well than in the reference. Satellites, vibrations and surfaces are left out.", "The level's depth is from the crystal's own cell, and the screening part from two runs of the supercell with the same settings, with the hole and without. There the hole's atom is a species of its own, and the others may have softer PAW files.", "The reference was calculated at its measured structure.", "The remaining notes are on the crystal's structure and ground state.", "r²SCAN can choose the wrong magnetic order, or give one to a crystal that really has none."], "caution": "The crystal's structure or ground state is in some doubt; see the notes after the results.", "values": {"binding_energy_from_the_valence_band_top_eV": 779.17, "binding_energy_shift_eV": -1.33, "initial_state_part_eV": -3.53, "screening_part_eV": 2.2, "counted_from": "the valence band's top", "reference_counted_from": "the Fermi level"}, "structure": {"cell": {"a": 6.854, "b": 13.147, "c": 6.939}, "sites": [["Ba", "4c", 0.0108, 0.25, 0.0393], ["Cu", "8d", 0.2241, 0.5037, 0.7882], ["Si", "8d", 0.0002, 0.634, 0.4774], ["O", "4c", 0.4044, 0.25, 0.9894], ["O", "8d", 0.0729, 0.1162, 0.7412], ["O", "8d", 0.1695, 0.1332, 0.3596], ["O", "8d", 0.1818, 0.5575, 0.5294]], "relaxed_in": "r²SCAN", "starting_structure": "a measured one from the Crystallography Open Database"}, "ground_state": {"method": "r²SCAN", "program": "our DFT code", "energy_above_hull_meV_per_atom": 6, "magnetic_order": "antiferromagnetic"}, "notes_on_the_results": {"notes": ["The remaining notes are on the crystal's structure and ground state.", "Without a U, the gap in r²SCAN of a compound with moments on an open d shell can be several times too narrow."]}, "run_times": {"this_property": ["Our DFT code, PBEsol+U DFPT permittivity and Born charges with their ground state (48 atoms, 36 k-points, 144-point k-mesh for the field's response in a reduced basis, spin-polarised): 14 min on 32 vCPUs (AMD EPYC).", "pydefect, image-charge correction: 2 s on 4 vCPUs (AMD EPYC).", "Its runs, timed or not, include those on its reference."]}}